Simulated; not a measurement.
{"formula": "SrAg5Se4", "space_group": "Immm", "property": "relaxed structure and formation energy", "method": {"name": "r²SCAN", "program": "dft", "known_error": "On compounds other than oxides and halides in our tests, it missed measured formation enthalpies by 0.06 eV per atom and volumes by 1.6% on average. Its competing phases and elements may have used any of our builds. Put on one zero, their energies agreed within 0.13 meV per atom in nine of ten, but about one magnetic run in fifty ended in another state."}, "notes": ["A learned potential took the relaxation's first steps, and DFT finished it. No distortion of lower symmetry was looked for, except any that an order of spins or orbitals brings, so the crystal may be unstable against one.", "The hull is built from a list of measured and predicted phases of these elements, in the same method. Most of those were relaxed by a learned potential and then loosely by DFT, which in a few left the potential's cell as it was.", "In our tests the cohesive energies of 22 transition metals missed by 0.4 eV per atom on average, and a compound carries its elements' errors in proportion.", "The states at the Fermi level are averaged over about 0.1 eV.", "A label such as Ag1 counts that element's sites, in the structure's order.", "The formation energy is relative to fcc Ag, fcc Sr (ferromagnetic in r²SCAN, unlike the real metal; the moments lower that metal by about 8 meV per Sr atom) and trigonal Se.", "Our list of phases has no other structure of this formula, so none was compared."], "structure": {"cell": {"a": 4.237, "b": 7.877, "c": 14.479}, "sites": [["Ag", "2a", 0, 0, 0], ["Ag", "8l", 0, 0.2134, 0.3208], ["Sr", "2d", 0.5, 0, 0.5], ["Se", "4h", 0, 0.2836, 0.5], ["Se", "4j", 0.5, 0, 0.2814]], "relaxed_in": "r²SCAN", "before_relaxation": {"source": "a calculated one from the Alexandria database", "space_group": "Immm", "cell": {"a": 4.312, "b": 7.855, "c": 14.618}, "sites": [["Ag", "2a", 0, 0, 0], ["Ag", "8l", 0, 0.2095, 0.3218], ["Sr", "2d", 0.5, 0, 0.5], ["Se", "4h", 0, 0.2839, 0.5], ["Se", "4j", 0.5, 0, 0.2806]]}}, "values": {"formation_energy_eV_per_atom": -0.509, "energy_above_hull_meV_per_atom": 68, "cohesive_energy_eV_per_atom": 3.13, "band_gap_eV": 0.0, "states_at_fermi_level_per_eV_per_atom": 0.49, "unenhanced_sommerfeld_coefficient_mJ_per_K2_per_mol_of_atoms": 1.16, "density_g_per_cm3": 6.48, "volume_Å3_per_atom": 24.16, "magnetic_order": "none", "dimensions_of_bonding": 3, "is_polar": false, "nearest_neighbours_Å": {"Ag–Se": 2.65, "Sr–Se": 3.08}, "neighbours": {"Ag1": "4 Se at 2.72 Å [AgSe₄ square, angles 78 to 102°]", "Ag2": "4 Se (1 at 2.65, 1 at 2.70 and 2 at 2.76 Å) and 2 Ag at 3.00 Å [AgSe₄ tetrahedron, angles 100 to 113°]", "Sr": "6 Se (4 at 3.08 and 2 at 3.16 Å) [SrSe₆ octahedron, angles 87 to 93°]", "Se1": "4 Ag (2 at 2.65 and 2 at 2.72 Å) and 2 Sr at 3.08 Å", "Se2": "6 Ag (2 at 2.70 and 4 at 2.76 Å) and 1 Sr at 3.16 Å"}, "shortest_distances_of_other_pairs_Å": {"Ag–Sr": 3.75}, "lowest_mixture_of_other_formulas": [{"formula": "Ag2Se", "space_group": "P2_12_12_1", "share_of_atoms": 0.7, "formation_energy_eV_per_atom": -0.132, "structure_is_from": "the Materials Project"}, {"formula": "SrSe", "space_group": "Fm-3m", "share_of_atoms": 0.2, "formation_energy_eV_per_atom": -2.376, "structure_is_from": "the Materials Project"}, {"formula": "AgSe2", "space_group": "Pnnm", "share_of_atoms": 0.1, "formation_energy_eV_per_atom": -0.088, "structure_is_by_analogy": true}], "energy_above_that_mixture_meV_per_atom": 68}, "notes_on_the_results": {"notes": ["Through its 4 Se, Ag1 shares edges with 2 Ag and 2 Sr, and corners with 8 Ag (Ag–Se–Ag 98°) and 4 Sr. Through its 4 Se, Ag2 shares edges with 3 Ag and 2 Sr, and corners with 12 Ag (Ag–Se–Ag 98 to 156°) and 1 Sr. Through its 6 Se, Sr shares edges with 10 Ag and 2 Sr, and corners with 8 Ag.", "No lower state came from starting with parallel spins."]}, "run_times": {"relaxation_and_ground_state": ["The learned potential PET-MAD, first guess at the structure, which DFT may not use (10 atoms): 17 s on 4 vCPUs (AMD EPYC).", "r²SCAN single point, 5 runs (10 atoms): from 10 s (135 k-points, light settings) to 27 s (384 k-points) on 4 vCPUs (AMD EPYC), summing to 86 s.", "r²SCAN relaxation (10 atoms, 160 k-points, 7 steps): 16 s on 16 vCPUs (AMD EPYC).", "r²SCAN single point with band energies (10 atoms, 192 k-points, bands at 176 k-points): 15 s on 16 vCPUs (Intel Xeon).", "Together these used 15 vCPU-minutes."]}}